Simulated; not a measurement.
{"formula": "Gd2Si2O7", "space_group": "P4_12_12", "property": "band gap", "method": {"name": "HSE06, without phonons or spin–orbit coupling", "program": "dft", "known_error": "In our tests on 19 crystals other than halides to which it gave over 6 eV, HSE06 missed the measured gap, mostly an edge of absorption, by 0.65 eV on average, and was usually too narrow."}, "notes": ["HSE06 with spin–orbit coupling isn't set up here for magnets.", "The remaining notes are on the crystal's structure and ground state.", "r²SCAN can choose the wrong magnetic order, or give one to a crystal that really has none."], "caution": "The crystal's structure or ground state is in some doubt; see the notes after the results.", "values": {"band_gap_eV": 6.64, "gap_type": "indirect", "valence_top_at": "X", "conduction_bottom_at": "Γ", "least_direct_gap_eV": 6.74, "least_direct_gap_at": "Γ", "band_gap_with_spin_orbit_eV": null}, "structure": {"cell": {"a": 6.729, "c": 12.237}, "sites": [["Gd", "8b", 0.1208, 0.3471, 0.1169], ["Si", "8b", 0.0966, 0.1561, 0.6252], ["O", "4a", 0.8152, 0.8152, 0], ["O", "8b", 0.0211, 0.0661, 0.8784], ["O", "8b", 0.0497, 0.6653, 0.1731], ["O", "8b", 0.1385, 0.2957, 0.3007]], "relaxed_in": "r²SCAN", "starting_structure": "a calculated one from the Open Quantum Materials Database"}, "ground_state": {"method": "r²SCAN", "program": "dft", "energy_above_hull_meV_per_atom": 12, "band_gap_eV": 5.0, "magnetic_order": "antiferromagnetic", "kind_of_order_is_decided_in_this_method": false}, "notes_on_the_results": {"notes": ["The remaining notes are on the crystal's structure and ground state.", "The crystal lies 12 meV per atom above another structure of this formula, a measured one (COD 8103805) in space group P-1.", "The magnetic order is undecided, since the lowest states are too close to rank with confidence."]}, "run_times": {"this_property": ["HSE06 single point with band energies (44 atoms, 8 k-points, bands at 3 k-points, spin-polarised): 1.7 min on 16 vCPUs (AMD EPYC)."]}}